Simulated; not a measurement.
{"formula": "CuInCl4", "space_group": "I-4", "property": "relaxed structure and formation energy", "method": {"name": "r²SCAN+rVV10", "program": "dft"}, "notes": ["The hull is built from a list of measured and predicted phases of these elements, in the same method. Most of those were relaxed by a learned potential and then loosely by DFT, which in a few left the potential's cell as it was.", "In our tests the cohesive energies of 22 transition metals missed by 0.4 eV per atom on average, and a compound carries its elements' errors in proportion.", "The formation energy is relative to fcc Cu, fcc In and Cl₂ molecules.", "r²SCAN binds monovalent Cu in halides too weakly against divalent Cu and the metal, by 0.3 to 0.5 eV for each Cu atom in our tests against measurement. So it makes the real CuCl, CuBr and CuI unstable, and halides with less Cu too stable.", "r²SCAN+rVV10 puts Cu's and Ag's filled d levels too high, so such a compound's gap is typically 1 to 2 eV too narrow, and can close."], "values": {"formation_energy_eV_per_atom": -1.11, "energy_above_hull_meV_per_atom": 75, "cohesive_energy_eV_per_atom": 3.11, "band_gap_eV": 1.45, "gap_is_direct": false, "least_direct_gap_eV": 1.48, "density_g_per_cm3": 3.53, "volume_Å3_per_atom": 25.1, "magnetic_order": "none", "dimensions_of_bonding": 3, "is_polar": false, "nearest_neighbours_Å": {"Cu–Cl": 2.3, "In–Cl": 2.39}, "neighbours": {"Cu": "4 Cl at 2.30 Å [CuCl₄ tetrahedron]", "In": "4 Cl at 2.39 Å [InCl₄ tetrahedron]", "Cl": "1 Cu at 2.30 Å and 1 In at 2.39 Å (Cu–Cl–In 107°)"}, "shortest_distances_of_other_pairs_Å": {"Cu–In": 3.78}, "lowest_mixture_of_other_formulas": [{"formula": "InCl3", "space_group": "C2/m", "share_of_atoms": 0.667, "formation_energy_eV_per_atom": -1.461, "structure_is_by_analogy": true}, {"formula": "Cu3Cl4", "space_group": "I-42m", "share_of_atoms": 0.292, "formation_energy_eV_per_atom": -0.725, "structure_is_from": "OQMD"}, {"formula": "Cu", "share_of_atoms": 0.042}], "energy_above_that_mixture_meV_per_atom": 75}, "structure": {"cell": {"a": 5.277, "c": 10.815}, "sites": [["Cu", "2a", 0, 0, 0], ["In", "2c", 0, 0.5, 0.25], ["Cl", "8g", 0.2636, 0.2427, 0.1214]], "relaxed_in": "r²SCAN+rVV10", "before_relaxation": {"source": "a calculated one, made by putting other elements into a structure from the Materials Project or the Crystallography Open Database and relaxing it with the learned potential PET-OMat", "space_group": "I-4", "cell": {"a": 5.879, "c": 10.607}, "sites": [["Cu", "2a", 0, 0, 0], ["In", "2c", 0, 0.5, 0.25], ["Cl", "8g", 0.2225, 0.246, 0.1201]]}}, "notes_on_the_results": {"notes": ["DFT reaches this structure both by itself and after a learned potential has taken the relaxation's first steps. No distortion of lower symmetry was looked for, except any that an order of spins or orbitals brings, so the crystal may be unstable against one.", "Through its 4 Cl, Cu shares corners with 4 In. Through its 4 Cl, In shares corners with 4 Cu.", "Another structure of this formula, one built by analogy with a form of CuGaCl₄, in space group P-42c, is level with the crystal, and has nearly the same volume.", "No moments survive from a start with parallel spins.", "The band gap is indirect, from the zone-boundary point k = (0.5, 0.5, 0.5) to Γ. The least direct gap lies at Γ. Here k is in the reciprocal axes of the conventional cell."], "on_the_method": {"known_error": "On compounds with a large volume per atom in our tests, it missed measured formation enthalpies by 0.06 eV per atom and volumes by 1.7% on average. Its competing phases and elements may have used any of our builds. Put on one zero, their energies agreed within 0.13 meV per atom in nine of ten, but about one magnetic run in fifty ended in another state."}}, "run_times": {"relaxation_and_ground_state": ["The learned potential PET-MAD, first guess at the structure, which DFT may not use (6 atoms): 9 s on 4 vCPUs (AMD EPYC).", "r²SCAN+rVV10 single point, 3 runs (6 atoms): from 14 s (4×4×4 k-mesh, spin-polarised) to 17 s (245 k-points) on 4 vCPUs (Intel Xeon), summing to 47 s.", "r²SCAN+rVV10 relaxation, 3 runs (6 atoms): from 13 s (32 k-points, 6 steps) to 22 s (75 k-points, 6 steps) on 4 vCPUs (Intel Xeon), summing to 49 s.", "r²SCAN+rVV10 single point with band energies, 2 runs (6 atoms, 75 k-points): 11 s (bands at 16 k-points) and 19 s (bands at 81 k-points) on 4 vCPUs (Intel Xeon).", "Together these used 9.0 vCPU-minutes."]}}